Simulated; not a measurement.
{"formula": "Ga2GeSe", "space_group": "I-42d", "property": "electric field gradients and quadrupole couplings", "method": {"name": "r²SCAN", "program": "dft", "known_error": "In our tests on 74 crystals, 83 quadrupole couplings of various elements lay typically 10% from the measured ones, and within 25% four times in five, though small ones can be far off."}, "notes": ["The gradients are for atoms at rest. Vzz is the tensor's principal value of largest size. A coupling is the size of eQVzz/h, for the isotope's tabulated quadrupole moment Q (Stone, IAEA, INDC(NDS)-0833, 2021)."], "structure": {"cell": {"a": 5.728, "c": 11.581}, "sites": [["Ga", "8d", 0.2283, 0.25, 0.125], ["Ge", "4a", 0, 0, 0], ["Se", "4b", 0, 0, 0.5]], "relaxed_in": "r²SCAN", "starting_structure": "a calculated one from the Alexandria database"}, "values": {"sites": {"Ga": {"Vzz_1e21_V_per_m2": -14.3, "asymmetry": 0.45, "Vzz_axis": "at 33° to its shortest bond (to Ge)", "isotope": "69Ga", "quadrupole_coupling_size_MHz": 59.1, "highest_NQR_line_MHz": 30.5}, "Ge": {"Vzz_1e21_V_per_m2": -0.59, "asymmetry": 0.0, "isotope": "73Ge", "quadrupole_coupling_size_MHz": 2.77, "highest_NQR_line_MHz": 0.462}, "Se": {"Vzz_1e21_V_per_m2": 0.78, "asymmetry": 0.0}}}, "ground_state": {"method": "r²SCAN", "program": "dft", "energy_above_hull_meV_per_atom": 0, "magnetic_order": "none"}, "notes_on_the_results": {"notes": ["By Löwdin's projections, Ga's p orbital along the axis of Vzz holds 0.75 electrons, and the two across it 0.51 each on average. These counts move charge from anions to cations, so they compare only between sites with like neighbours, and to about 0.03 electron. They can explain a change of tens of percent in a gradient, but no smaller one.", "The remaining notes are on the crystal's structure and ground state.", "At its size, the gap in r²SCAN is typically 20 to 40% too narrow, by our tests, and can be under half the real one."]}, "run_times": {"this_property": ["r²SCAN single point with electric field gradients (8 atoms, 200 k-points): 10 s on 4 vCPUs (AMD EPYC).", "r²SCAN single point (8 atoms, 200 k-points): 12 s on 4 vCPUs (AMD EPYC).", "Together these used 88 vCPU-seconds."]}}